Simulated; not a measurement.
{"formula": "CsSn2Cl5", "space_group": "I4/mcm", "property": "band gap", "method": {"name": "HSE06, without phonons or spin–orbit coupling, but for the values that name the coupling", "program": "dft", "known_error": "In our tests on 31 oxides and halides of Zn, Cd, Ga, In, Ge, Sn or Sb, HSE06's gap was nearly always narrower than the measured one, by 0.55 eV on average."}, "notes": ["HSE06's band edges were sought on its k-mesh, at points where the ground state's bands lie at or near their edges, and where its own levels pointed to a narrower gap. So a place that symmetry doesn't fix is usually taken from those bands, and is only rough.", "The change that spin–orbit coupling makes to the gap is from HSE06 made self-consistent with it.", "Coordinates of k are in the reciprocal axes of the conventional cell."], "values": {"band_gap_eV": 3.84, "gap_type": "indirect", "valence_top_at": "near k = (0.3, 0.3, 1)", "conduction_bottom_at": "zone-boundary point k = (0, 0, 1)", "least_direct_gap_eV": 3.93, "least_direct_gap_at": "zone-boundary point k = (0, 0, 1)", "band_gap_with_spin_orbit_eV": 3.78, "least_direct_gap_with_spin_orbit_eV": 3.88}, "structure": {"cell": {"a": 8.067, "c": 14.77}, "sites": [["Cs", "4a", 0, 0, 0.25], ["Sn", "8h", 0.1788, 0.6788, 0], ["Cl", "4c", 0, 0, 0], ["Cl", "16l", 0.1643, 0.6643, 0.3738]], "relaxed_in": "r²SCAN+rVV10", "starting_structure": "a measured one from the Crystallography Open Database"}, "ground_state": {"method": "r²SCAN+rVV10", "program": "dft", "energy_above_hull_meV_per_atom": 0, "band_gap_eV": 3.26, "band_gap_with_spin_orbit_eV": 3.21, "magnetic_order": "none"}, "run_times": {"this_property": ["HSE06 single point with band energies, 2 runs (16 atoms): 15 s (2×2×2 k-mesh, bands at 1 k-point) and 32 s (16 k-points, bands at 3 k-points) on 16 vCPUs (AMD EPYC).", "HSE06+SOC single point with band energies (16 atoms, 2×2×2 k-mesh, bands at 1 k-point): 56 s on 32 vCPUs (AMD EPYC).", "Together these used 42 vCPU-minutes."]}}